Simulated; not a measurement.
{"formula": "LiPtH2F8", "space_group": "P-1", "property": "orbital make-up of the electronic states", "method": {"name": "r²SCAN+rVV10, with Löwdin's projections of the states", "program": "our DFT code", "known_error": "In our tests on 61 crystals, our DFT code and VASP agreed within 0.05 eV on a centre and 1 point on a share nine times in ten, but another choice of orbitals often changes a share by 10 to 60% of itself, and typically moves a centre by 0.1 eV, or by 0.3 for an early metal's d and 0.7 for a metal's p."}, "notes": ["Our DFT code projects the states on free atoms' orbitals, made orthogonal by Löwdin's method, and our own script averages over energy, so counts and shares are approximate.", "A shell's centre is the mean energy of the middle 80% of its filled states, over all its element's atoms, and its marks are the means around their 10% and 90% points. Its count includes its share of the bonds, so a formally empty shell has one too.", "What a shell has below the lowest energy that is counted, as in the 2s bands of N, O and F, is left out, so its count can be short.", "Energies are from the valence-band top, and states are counted down to −12 eV. A shell may have gaps between its marks, so its centre is a mean and needn't be a level. Weight in a distant band can pull a mark far out, and the centre too.", "The shares of the highest filled and the lowest empty state are means over any states that are degenerate with them. Those within 0.3 eV can differ, since a flatter band nearby can outweigh that state.", "The rest of the states lies in shells that aren't named, such as most elements' outer s, or in no orbital, as between the atoms. Most metals' empty p shells aren't projected on, so their neighbours' counts and shares take in part of that weight.", "These states are calculated without spin–orbit coupling, which would split Pt 5d.", "The remaining notes are on the crystal's structure and ground state.", "Without a U, the gap in r²SCAN+rVV10 of a compound with moments on an open d shell can be several times too narrow.", "The magnetic orders were compared without spin–orbit coupling, which is strong on Pt, and can change which is lowest.", "r²SCAN+rVV10 can choose the wrong magnetic order, or give one to a crystal that really has none."], "caution": "The crystal's structure or ground state is in some doubt; see the notes after the results.", "structure": {"cell": {"a": 4.498, "b": 4.806, "c": 6.087, "alpha": 81.93, "beta": 89.05, "gamma": 89.45}, "sites": [["Li", "1a", 0, 0, 0], ["Pt", "1b", 0, 0, 0.5], ["H", "2i", 0.2541, 0.4924, 0.8543], ["F", "2i", 0.2277, 0.8187, 0.7484], ["F", "2i", 0.228, 0.8603, 0.2757], ["F", "2i", 0.2429, 0.317, 0.4787], ["F", "2i", 0.2597, 0.3221, 0.9544]], "relaxed_in": "r²SCAN+rVV10", "starting_structure": "a calculated one from the Alexandria database"}, "values": {"filled_shells": {"Pt 5d": {"electrons_per_atom": 7.0, "centre_eV": -4.35, "lower_mark_eV": -6.9, "upper_mark_eV": -0.2}, "H 1s": {"electrons_per_atom": 0.3, "centre_eV": -6.48, "lower_mark_eV": -7.1, "upper_mark_eV": -4.9}, "F 2p": {"electrons_per_atom": 5.5, "centre_eV": -3.18, "lower_mark_eV": -6.2, "upper_mark_eV": -1.5}}, "shares_within_0.3_eV_of_the_valence_band_top_percent": {"F 2p": 57, "Pt 5d": 41, "the rest": 1}, "shares_within_0.3_eV_of_the_conduction_band_bottom_percent": {"F 2p": 54, "Pt 5d": 45, "the rest": 1}, "shares_of_the_highest_filled_state_percent": {"F 2p": 57, "Pt 5d": 41, "the rest": 1}, "shares_of_the_lowest_empty_state_percent": {"F 2p": 51, "Pt 5d": 47, "the rest": 2}, "other_spins_edge_below_the_valence_band_top_eV": 0.16, "other_spins_edge_above_the_conduction_band_bottom_eV": 2.62, "top_and_bottom_have_opposite_spins": false}, "ground_state": {"method": "r²SCAN+rVV10", "program": "our DFT code", "energy_above_hull_meV_per_atom": 27, "magnetic_order": "ferromagnetic", "kind_of_order_is_decided_in_this_method": false}, "notes_on_the_results": {"notes": ["The remaining notes are on the crystal's structure and ground state.", "The magnetic order is undecided, since the lowest states are too close to rank with confidence."]}, "run_times": {"this_property": ["Our DFT code, r²SCAN+rVV10 single point with density of states (12 atoms, 210 k-points, 1,404-point k-mesh for the density of states, spin-polarised): 74 s on 16 vCPUs (Intel Xeon)."]}}